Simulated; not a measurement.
{"material": "amorphous Si₆₆Al₁₄Ti₁₂B₈ oxide", "nominal_atomic_percent": {"Al": 4.84, "B": 2.77, "O": 65.4, "Si": 22.84, "Ti": 4.15}, "how_its_cells_were_made": "The learned potential PET-MAD-S 1.6 cooled 6 melts of about 101 atoms (starting temperature 4200 to 4500 K) at 120 K/ps, with its pressure corrected to DFT's, to 45% of their starting temperature, and then to 300 K in a few ps. VASP, in r²SCAN+rVV10 without spin, then relaxed each glass's atoms and volume at 0 K. Springs kept the hot anions from pairing. So fast a quench leaves more disorder than a real glass has, and the composition may really crystallise or unmix.", "cell": "Number 1 of 6. One cell's values scatter about the glass's.", "atoms_in_the_cell": {"Al": 5, "B": 3, "O": 66, "Si": 23, "Ti": 4}, "structure": {"method": "A learned potential's quench, last relaxed in r²SCAN+rVV10 by our DFT code.", "cubic_cell_side_angstrom": 11.19, "positions_angstrom": {"Al": [[5.09, 10.45, 2.76], [5.32, 1.99, 3.07], [1.86, 3.16, 1.04], [8.02, 3.8, 7.2], [5.69, 8.0, 1.59]], "B": [[1.25, 2.26, 3.62], [8.36, 1.46, 8.78], [0.26, 8.12, 8.94]], "O": [[10.31, 7.9, 9.64], [3.22, 10.05, 3.1], [11.14, 3.12, 8.22], [3.96, 7.5, 2.07], [3.43, 3.4, 0.38], [3.4, 6.32, 7.5], [6.34, 0.43, 3.39], [4.02, 8.68, 8.79], [7.8, 4.3, 8.85], [1.73, 4.72, 9.01], [0.38, 9.27, 8.23], [0.99, 2.04, 0.03], [8.97, 1.77, 9.96], [2.05, 1.98, 2.42], [0.14, 5.52, 7.13], [7.31, 0.66, 8.6], [1.58, 11.07, 9.77], [5.6, 4.87, 11.03], [11.05, 2.25, 3.37], [4.86, 1.77, 7.44], [7.36, 7.51, 4.85], [6.19, 7.23, 8.38], [7.21, 9.19, 10.08], [6.5, 3.6, 6.47], [7.12, 7.06, 1.58], [5.0, 6.52, 4.24], [5.14, 8.5, 5.94], [1.65, 11.09, 6.93], [9.32, 1.87, 1.37], [8.5, 1.76, 3.91], [5.75, 2.96, 1.73], [9.68, 6.66, 0.74], [5.32, 11.07, 10.2], [5.72, 8.87, 3.35], [1.77, 3.34, 4.33], [8.86, 2.1, 7.59], [4.17, 0.81, 2.37], [1.73, 10.94, 1.31], [1.29, 7.25, 8.91], [10.35, 5.28, 9.65], [2.97, 8.88, 11.16], [5.42, 7.68, 10.87], [10.02, 11.06, 2.89], [9.31, 4.26, 6.16], [9.65, 6.81, 5.6], [11.07, 1.56, 5.97], [9.53, 8.53, 3.64], [10.72, 0.53, 8.28], [0.04, 5.2, 4.44], [1.71, 0.74, 4.24], [3.37, 6.44, 10.12], [5.77, 9.79, 1.16], [8.12, 4.64, 0.84], [1.01, 8.09, 2.11], [4.9, 2.44, 4.69], [4.36, 4.98, 2.23], [7.81, 0.02, 0.33], [6.23, 2.51, 10.15], [8.4, 10.49, 4.85], [11.06, 10.21, 5.13], [8.82, 6.01, 3.17], [10.53, 11.17, 11.18], [2.47, 5.92, 3.81], [6.79, 1.08, 5.86], [1.18, 4.45, 2.01], [8.01, 6.66, 10.04]], "Si": [[6.54, 10.37, 10.99], [5.67, 2.28, 6.1], [3.88, 6.2, 3.11], [1.34, 4.75, 3.6], [0.81, 0.26, 5.57], [0.92, 0.46, 11.17], [9.18, 0.86, 0.12], [0.86, 10.77, 8.34], [3.87, 7.97, 10.26], [0.18, 4.68, 8.52], [5.82, 7.86, 4.62], [9.75, 1.49, 2.89], [8.4, 6.06, 1.59], [9.65, 6.59, 10.33], [10.51, 1.89, 7.45], [10.4, 5.39, 5.8], [6.77, 7.66, 9.82], [2.45, 6.14, 8.83], [2.57, 0.4, 2.65], [4.77, 4.02, 0.99], [9.78, 10.03, 4.12], [8.84, 7.2, 4.27], [7.53, 0.62, 4.54]], "Ti": [[4.67, 7.64, 7.48], [2.4, 8.83, 1.75], [5.64, 1.28, 9.05], [7.16, 4.1, 10.51]]}}, "density": {"method": "The volume that VASP's r²SCAN+rVV10 gave after the learned potential's quench.", "known_error": "It was 4% from the measured density (root mean square) in 45 oxide glasses and dense films.", "g_per_cm3": 2.44}, "thermal_conductivity": {"method": "Calculated by the harmonic theory of Allen and Feldman, in r²SCAN+rVV10 without spin, by our plane-wave PAW DFT code. That relaxed the cell's atoms again at its volume, to 0.003 eV/Å, and found its force constants by perturbation theory, at 500 eV and Γ. They were interpolated to 4×4×4 wavevectors, with the long-ranged forces of the Born charges. A mode's diffusivity sums its couplings to the others by the heat flux, and we gave that sum's delta function a Gaussian's standard deviation of 1.5 meV, which is four spacings of the lower half of the modes. The modes have Bose–Einstein statistics, and the structure is frozen at every temperature. Anharmonicity, the long free paths of sound waves, any electrons' heat and a film's interfaces are left out.", "known_error": "It usually reads low, and it failed its check on films. For about 55 bulk oxide glasses at room temperature, it gave a median 0.8 of the measured value, and 0.65 to 1.1 for eight in ten. About a quarter of those were measured as diffusivities, which we multiplied by our own heat capacities. For 19 oxide and nitride films the median was 0.8 too, but that range was 0.5 to 1.6, and it predicted the changes between one laboratory's films no better than assuming none. In–Zn and In–Ga–Zn oxides read 0.45 to 0.75, and no oxide of Hf or Zr could be checked. Other temperatures are nearly unchecked, and the cold values can be much lower still, as Si₃N₄'s was at 100 K.", "at_300_k_w_per_m_k": 0.815, "along_x_y_and_z_at_300_k_w_per_m_k": [0.831, 0.761, 0.852], "by_temperature_w_per_m_k": {"100 K": 0.385, "150 K": 0.547, "200 K": 0.664, "250 K": 0.75, "300 K": 0.815, "400 K": 0.905, "500 K": 0.961, "600 K": 0.998}}, "dielectric_response": {"method": "Perturbation theory in r²SCAN+rVV10 by our DFT code, on a shifted 2×2×2 mesh, with the ions' part from the harmonic modes at Γ. One soft mode can dominate that part in a cell.", "known_error": "These weren't themselves checked against measurements. In 356 oxide cells both constants were a median 2% above those of a method in VASP, whose static constant erred by about 25% against measured oxides. That one was 1.6 to 1.8 times too high for five of nine films with much La or Zr, and only 0.4 to 0.6 of the four highest measured constants, those of Nb₂O₅, SrTa₂O₆, LaLuO₃ and a bismuth borate.", "electronic_dielectric_constant": 2.41, "static_dielectric_constant": 4.92, "mean_born_charges_e": {"Al": 2.74, "B": 2.31, "O": -1.67, "Si": 3.27, "Ti": 3.51}}, "run_times": ["r²SCAN+rVV10 relaxation, perturbation theory with a field and Allen–Feldman sums in our DFT code (101 atoms): 420 s on 16 vCPUs (AMD EPYC)."]}